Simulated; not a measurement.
{"formula": "Ca2Bi2O2Se3", "space_group": "C2/m", "property": "lattice thermal conductivity", "of": {"temperature_K": 300}, "method": {"name": "harmonic phonons by finite displacements in r²SCAN", "program": "Our DFT code for the forces and phonopy 4.13 for the interpolation, with our own scripts for the force constants and sums", "known_error": "In our tests of r²SCAN, 11 of 136 crystals with a measured structure had an imaginary mode, and in 7 crystals whose lowest mode was at 20i to 73i cm⁻¹, VASP's lay within 9 cm⁻¹ of it."}, "notes": ["Wavevectors q are in the reciprocal axes of the conventional cell.", "The vibrations are calculated without spin–orbit coupling, which can shift them with such heavy atoms.", "The remaining notes are on the crystal's structure and ground state.", "Without spin–orbit coupling, the gap in r²SCAN of a compound of Pb, Bi or Po can be far wider than the real one, as it is in PbTe and Bi₂Te₃.", "With spin–orbit coupling a gap in r²SCAN is usually too narrow, so it needn't be nearer the real one than the gap without."], "structure": {"cell": {"a": 13.262, "b": 4.004, "c": 9.269, "beta": 122.46}, "sites": [["Ca", "4i", 0.1184, 0, 0.4036], ["Bi", "4i", 0.3062, 0, 0.8638], ["O", "4i", 0.3125, 0, 0.641], ["Se", "2a", 0, 0, 0], ["Se", "4i", 0.3776, 0, 0.2923]], "relaxed_in": "r²SCAN", "starting_structure": "a calculated one, made by putting other elements into a structure from the Materials Project or the Crystallography Open Database and relaxing it with the learned potential PET-OMat"}, "values": {"conductivity_W_per_m_K": null}, "ground_state": {"method": "r²SCAN", "program": "our DFT code", "energy_above_hull_meV_per_atom": 17, "magnetic_order": "none"}, "notes_on_the_results": {"notes": ["No conductivity was calculated, since the Boltzmann equation needs every phonon to be real.", "There are imaginary modes at 1 of the 6 wavevectors that were calculated. The lowest calculated mode is 25i cm⁻¹ at q = (1, 0, 1/2). It has 65% of its kinetic energy on Se, 20% on Bi and 11% on Ca, and moves the atoms mostly along b. Se moves furthest. So the crystal would probably distort at 0 K, unless zero-point motion prevents it. Heat can make such a structure stable, which harmonic phonons can't show."]}, "run_times": {"this_property": ["Our DFT code, r²SCAN single point, 21 runs (9 atoms, 128 k-points): 26 to 36 s each on 4 vCPUs (AMD EPYC), summing to 10 min.", "Our DFT code, r²SCAN single point, 60 runs (18 atoms, 64 k-points): 10 to 24 s each on 16 vCPUs, summing to 17 min.", "Our DFT code, r²SCAN DFPT permittivity and Born charges with their ground state (9 atoms, 120 k-points, further k-points of its own for the field's response): 69 s on 16 vCPUs (AMD EPYC).", "phonopy, phonon spectrum and thermal properties from given force constants (9 atoms): 4 s on 4 vCPUs (AMD EPYC).", "phonopy, phonon density of states from given force constants (9 atoms): 3 s on 4 vCPUs (AMD EPYC).", "Together these used 5.6 vCPU-hours."]}}